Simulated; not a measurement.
{"formula": "La2Pt4InGe3", "space_group": "P-4m2", "property": "Bader charges", "method": {"name": "r²SCAN, with Bader's analysis of the density", "program": "our DFT code", "known_error": "In our tests on over 100 crystals, our DFT code's and VASP's mean charges of an element differed by 0.01 e in the median, and by about 0.3 e at most, in perchlorates, where our DFT code's match a calculation with all the electrons."}, "notes": ["Sites are numbered by element in the order of the structure's list, and are given only where an element's atoms differ by 0.05 e or more.", "A Bader charge is not an oxidation state: in a salt it's usually smaller, and in an alloy it also counts how the atoms share the space.", "Our own script averages the atoms' charges, and gives any maximum of the density on a bond between two like atoms of a non-metal or metalloid to those atoms.", "Electrons between the atoms, as in an electride, count as an atom's unless the density has a maximum there.", "The values leave out spin–orbit coupling."], "structure": {"cell": {"a": 4.404, "c": 10.433}, "sites": [["La", "2g", 0, 0.5, 0.2435], ["Pt", "1a", 0, 0, 0], ["Pt", "1b", 0.5, 0.5, 0], ["Pt", "2g", 0, 0.5, 0.6417], ["In", "1c", 0.5, 0.5, 0.5], ["Ge", "1d", 0, 0, 0.5], ["Ge", "2g", 0, 0.5, 0.8771]], "relaxed_in": "r²SCAN", "starting_structure": "a calculated one from the Alexandria database"}, "values": {"mean_charges_e": {"La": 1.67, "Pt": -1.14, "In": 0.55, "Ge": 0.23}, "charges_of_unlike_sites_e": {"Pt1": -0.92, "Pt2": -0.93, "Pt3": -1.36, "Ge1": 0.06, "Ge2": 0.31}, "mean_basin_volumes_Å3": {"La": 21.3, "Pt": 23.5, "In": 17.5, "Ge": 16.1}}, "ground_state": {"method": "r²SCAN", "program": "our DFT code", "energy_above_hull_meV_per_atom": 25, "magnetic_order": "none"}, "run_times": {"this_property": ["Our DFT code, r²SCAN single point with Bader charges (10 atoms, 432 k-points): 47 s on 4 vCPUs (AMD EPYC)."]}}